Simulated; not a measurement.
{"series": "Core levels after adsorption of water and the alcohols, ROH, on fluorinated wurtzite ZnO(10-10), with 11.9 F per nm²", "what_changes": "the group R", "about": "These values are gathered from the members' own records, and the series may have further members that aren't given here. A pair of members is compared in the methods that have both. The methods disagree on it if two put it in opposite orders, each by more than any stated margin, and it's otherwise too close to tell if one is within that margin. Signs are counted likewise. A percentage is null where the mean size is within the margin. Agreement between methods doesn't show that they're right.", "quantities": [{"quantity": "O 1s binding energy from the clean face's vacuum level, in eV", "methods_and_checks": ["Plane-wave PAW DFT in VASP 6.6.1, as the difference of total energies with and without a core hole, corrected on a surface for the hole's periodic images. Each functional takes the same structure, which r²SCAN+rVV10 in our DFT code relaxed, mostly from a learned potential's proposal. Each element's binding energies are tied to one measured line, so the functionals' agreement on their size shows little, and it's their changes between members that test them. The runs have a frozen core, and on our test molecules r²SCAN's 2p shifts of Al, Si, P and S were on average 6 to 7% larger than all-electron PySCF's, by up to 0.6 eV, and some metals' were off by as large a share or more. A small shift whose initial- and final-state parts nearly cancel can be off by a larger one. A member with unlike atoms of an element gives the sort that its note names. Unless the quantity names an element, that atom can be of another element from one member to the next, as the one that binds comes first. Outside metals each face has its own zero, its vacuum level, so a change of binding energy between faces includes that of their potentials, and spectra wouldn't show it as it stands. Members can differ in their site and coverage, and their own records have the known errors."], "members": [{"member": "MeOH", "note": "1s of O in MeOH, bonded to H and C, and to Zn of the surface; its sort is unchecked against measurements", "r²SCAN": 539.01, "HSE06": 539.08, "PBEsol": 538.96}, {"member": "EtOH", "note": "1s of O in EtOH, bonded to H and C, and to Zn of the surface; its sort is unchecked against measurements", "r²SCAN": 538.77, "HSE06": 538.84, "PBEsol": 538.72}, {"member": "iPrOH", "note": "1s of O in iPrOH, bonded to H and C, and to Zn of the surface; its sort is unchecked against measurements", "r²SCAN": 539.74, "HSE06": 539.85, "PBEsol": 539.64}], "agreement": {"margin": 0.1, "all methods": {"on_each_member's_sign": {"agree": 3, "disagree": 0}, "on_each_pair's_order": {"agree": 3, "disagree": 0}}, "HSE06 against r²SCAN": {"on_each_member's_sign": {"agree": 3, "disagree": 0}, "on_each_pair's_order": {"agree": 3, "disagree": 0}, "mean_difference": 0.0833, "mean_absolute_difference_as_percent_of_the_mean_size": 0.0, "mean_absolute_difference_in_changes_between_members_as_percent_of_their_mean_size": 4.1}, "PBEsol against r²SCAN": {"on_each_member's_sign": {"agree": 3, "disagree": 0}, "on_each_pair's_order": {"agree": 3, "disagree": 0}, "mean_difference": -0.0667, "mean_absolute_difference_as_percent_of_the_mean_size": 0.0, "mean_absolute_difference_in_changes_between_members_as_percent_of_their_mean_size": 5.2}}}, {"quantity": "shift of the named atom's line from the free molecule's, in eV", "methods_and_checks": ["Plane-wave PAW DFT in VASP 6.6.1, as the difference of total energies with and without a core hole, corrected on a surface for the hole's periodic images. Each functional takes the same structure, which r²SCAN+rVV10 in our DFT code relaxed, mostly from a learned potential's proposal. Each element's binding energies are tied to one measured line, so the functionals' agreement on their size shows little, and it's their changes between members that test them. The runs have a frozen core, and on our test molecules r²SCAN's 2p shifts of Al, Si, P and S were on average 6 to 7% larger than all-electron PySCF's, by up to 0.6 eV, and some metals' were off by as large a share or more. A small shift whose initial- and final-state parts nearly cancel can be off by a larger one. A member with unlike atoms of an element gives the sort that its note names. Unless the quantity names an element, that atom can be of another element from one member to the next, as the one that binds comes first. Outside metals each face has its own zero, its vacuum level, so a change of binding energy between faces includes that of their potentials, and spectra wouldn't show it as it stands. Members can differ in their site and coverage, and their own records have the known errors."], "members": [{"member": "MeOH", "note": "1s of O in MeOH, bonded to H and C, and to Zn of the surface; counted from free MeOH's O bonded to H and C; its sort is unchecked against measurements", "r²SCAN": -0.09, "HSE06": -0.02, "PBEsol": -0.22}, {"member": "EtOH", "note": "1s of O in EtOH, bonded to H and C, and to Zn of the surface; counted from free EtOH's O bonded to H and C; its sort is unchecked against measurements", "r²SCAN": 0.01, "HSE06": 0.08, "PBEsol": -0.11}, {"member": "iPrOH", "note": "1s of O in iPrOH, bonded to H and C, and to Zn of the surface; counted from free iPrOH's O bonded to H and C; its sort is unchecked against measurements", "r²SCAN": 1.24, "HSE06": 1.35, "PBEsol": 1.08}], "agreement": {"margin": 0.1, "all methods": {"on_each_member's_sign": {"agree": 1, "disagree": 0, "too_close_to_tell": 2}, "on_each_pair's_order": {"agree": 2, "disagree": 0, "too_close_to_tell": 1}}, "HSE06 against r²SCAN": {"on_each_member's_sign": {"agree": 1, "disagree": 0, "too_close_to_tell": 2}, "on_each_pair's_order": {"agree": 2, "disagree": 0, "too_close_to_tell": 1}, "mean_difference": 0.0833, "mean_absolute_difference_as_percent_of_the_mean_size": 18.7, "mean_absolute_difference_in_changes_between_members_as_percent_of_their_mean_size": 3.0}, "PBEsol against r²SCAN": {"on_each_member's_sign": {"agree": 1, "disagree": 0, "too_close_to_tell": 2}, "on_each_pair's_order": {"agree": 2, "disagree": 0, "too_close_to_tell": 1}, "mean_difference": -0.137, "mean_absolute_difference_as_percent_of_the_mean_size": 30.6, "mean_absolute_difference_in_changes_between_members_as_percent_of_their_mean_size": 3.0}}}, {"quantity": "C 1s binding energy from the clean face's vacuum level, in eV", "methods_and_checks": ["Plane-wave PAW DFT in VASP 6.6.1, as the difference of total energies with and without a core hole, corrected on a surface for the hole's periodic images. Each functional takes the same structure, which r²SCAN+rVV10 in our DFT code relaxed, mostly from a learned potential's proposal. Each element's binding energies are tied to one measured line, so the functionals' agreement on their size shows little, and it's their changes between members that test them. The runs have a frozen core, and on our test molecules r²SCAN's 2p shifts of Al, Si, P and S were on average 6 to 7% larger than all-electron PySCF's, by up to 0.6 eV, and some metals' were off by as large a share or more. A small shift whose initial- and final-state parts nearly cancel can be off by a larger one. A member with unlike atoms of an element gives the sort that its note names. Unless the quantity names an element, that atom can be of another element from one member to the next, as the one that binds comes first. Outside metals each face has its own zero, its vacuum level, so a change of binding energy between faces includes that of their potentials, and spectra wouldn't show it as it stands. Members can differ in their site and coverage, and their own records have the known errors."], "members": [{"member": "MeOH", "note": "1s of C in MeOH, bonded to 3 H and O; its sort is unchecked against measurements", "r²SCAN": 292.52, "HSE06": 292.64, "PBEsol": 292.34}, {"member": "EtOH", "note": "1s of C in EtOH, bonded to 2 H, O and C; its sort is unchecked against measurements", "r²SCAN": 292.43, "HSE06": 292.57, "PBEsol": 292.31}, {"member": "iPrOH", "note": "1s of C in iPrOH, bonded to H, O and 2 C; its sort is unchecked against measurements", "r²SCAN": 293.24, "HSE06": 293.43, "PBEsol": 293.12}], "agreement": {"margin": 0.1, "all methods": {"on_each_member's_sign": {"agree": 3, "disagree": 0}, "on_each_pair's_order": {"agree": 2, "disagree": 0, "too_close_to_tell": 1}}, "HSE06 against r²SCAN": {"on_each_member's_sign": {"agree": 3, "disagree": 0}, "on_each_pair's_order": {"agree": 2, "disagree": 0, "too_close_to_tell": 1}, "mean_difference": 0.15, "mean_absolute_difference_as_percent_of_the_mean_size": 0.1, "mean_absolute_difference_in_changes_between_members_as_percent_of_their_mean_size": 8.6}, "PBEsol against r²SCAN": {"on_each_member's_sign": {"agree": 3, "disagree": 0}, "on_each_pair's_order": {"agree": 2, "disagree": 0, "too_close_to_tell": 1}, "mean_difference": -0.14, "mean_absolute_difference_as_percent_of_the_mean_size": 0.0, "mean_absolute_difference_in_changes_between_members_as_percent_of_their_mean_size": 7.4}}}, {"quantity": "shift from the substrate's own line, of a surface atom that the species has changed, in eV", "methods_and_checks": ["Plane-wave PAW DFT in VASP 6.6.1, as the difference of total energies with and without a core hole, corrected on a surface for the hole's periodic images. Each functional takes the same structure, which r²SCAN+rVV10 in our DFT code relaxed, mostly from a learned potential's proposal. Each element's binding energies are tied to one measured line, so the functionals' agreement on their size shows little, and it's their changes between members that test them. The runs have a frozen core, and on our test molecules r²SCAN's 2p shifts of Al, Si, P and S were on average 6 to 7% larger than all-electron PySCF's, by up to 0.6 eV, and some metals' were off by as large a share or more. A small shift whose initial- and final-state parts nearly cancel can be off by a larger one. A member with unlike atoms of an element gives the sort that its note names. Unless the quantity names an element, that atom can be of another element from one member to the next, as the one that binds comes first. Outside metals each face has its own zero, its vacuum level, so a change of binding energy between faces includes that of their potentials, and spectra wouldn't show it as it stands. Members can differ in their site and coverage, and their own records have the known errors."], "members": [{"member": "MeOH", "note": "2p3/2 of surface Zn bonded to O and 2 F, and to O of the species; its sort is unchecked against measurements", "r²SCAN": -0.01, "HSE06": -0.04, "PBEsol": -0.02}, {"member": "EtOH", "note": "2p3/2 of surface Zn bonded to O and 2 F, and to O of the species; its sort is unchecked against measurements", "r²SCAN": -0.05, "HSE06": -0.08, "PBEsol": -0.06}, {"member": "iPrOH", "note": "2p3/2 of surface Zn bonded to 2 F and O, and to O of the species; its sort is unchecked against measurements", "r²SCAN": 0.82, "HSE06": 0.86, "PBEsol": 0.78}], "agreement": {"margin": 0.1, "all methods": {"on_each_member's_sign": {"agree": 1, "disagree": 0, "too_close_to_tell": 2}, "on_each_pair's_order": {"agree": 2, "disagree": 0, "too_close_to_tell": 1}}, "HSE06 against r²SCAN": {"on_each_member's_sign": {"agree": 1, "disagree": 0, "too_close_to_tell": 2}, "on_each_pair's_order": {"agree": 2, "disagree": 0, "too_close_to_tell": 1}, "mean_difference": -0.00667, "mean_absolute_difference_as_percent_of_the_mean_size": 11.4, "mean_absolute_difference_in_changes_between_members_as_percent_of_their_mean_size": 8.0}, "PBEsol against r²SCAN": {"on_each_member's_sign": {"agree": 1, "disagree": 0, "too_close_to_tell": 2}, "on_each_pair's_order": {"agree": 2, "disagree": 0, "too_close_to_tell": 1}, "mean_difference": -0.02, "mean_absolute_difference_as_percent_of_the_mean_size": 6.8, "mean_absolute_difference_in_changes_between_members_as_percent_of_their_mean_size": 3.4}}}]}